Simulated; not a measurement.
{"formula": "Ag2Te3S", "space_group": "Cc", "property": "Bader charges", "method": {"name": "r²SCAN+rVV10, with Bader's analysis of the density", "program": "our DFT code", "known_error": "In our tests on over 100 crystals, our DFT code's and VASP's mean charges of an element differed by 0.01 e in the median, and by about 0.3 e at most, in perchlorates, where our DFT code's match a calculation with all the electrons."}, "notes": ["Sites are numbered by element in the order of the structure's list, and are given only where an element's atoms differ by 0.05 e or more.", "A Bader charge is not an oxidation state: in a salt it's usually smaller, and in an alloy it also counts how the atoms share the space.", "Our own script averages the atoms' charges, and gives any maximum of the density on a bond between two like atoms of a non-metal or metalloid to those atoms.", "The values leave out spin–orbit coupling.", "The remaining notes are on the crystal's structure and ground state.", "r²SCAN+rVV10 puts Cu's and Ag's filled d levels too high, so such a compound's gap is typically 0.6 to 1.1 eV too narrow, and can close."], "caution": "The crystal's structure or ground state is in some doubt; see the notes after the results.", "structure": {"cell": {"a": 7.32, "b": 12.256, "c": 8.227, "beta": 122.02}, "sites": [["Ag", "4a", 0, 0.0078, 0], ["Ag", "4a", -0.0483, 0.34, 0.4839], ["Te", "4a", 0.4309, 0.3541, 0.2042], ["Te", "4a", 0.4284, 0.3169, 0.723], ["Te", "4a", 0.4632, 0.1508, 0.4978], ["S", "4a", 0.4258, 0.0025, 0.1638]], "relaxed_in": "r²SCAN+rVV10", "starting_structure": "a calculated one from the Open Quantum Materials Database"}, "values": {"mean_charges_e": {"Ag": 0.26, "Te": 0.05, "S": -0.69}, "charges_of_unlike_sites_e": {"Te1": -0.23, "Te2": -0.18, "Te3": 0.56}, "mean_basin_volumes_Å3": {"Ag": 21.1, "Te": 30.0, "S": 24.4}}, "ground_state": {"method": "r²SCAN+rVV10", "program": "our DFT code", "energy_above_hull_meV_per_atom": 50, "magnetic_order": "none"}, "notes_on_the_results": {"notes": ["The remaining notes are on the crystal's structure and ground state.", "The crystal's relaxation moved far from the starting structure."]}, "run_times": {"this_property": ["Our DFT code, r²SCAN+rVV10 single point with Bader charges (12 atoms, 135 k-points): 21 s on 16 vCPUs (AMD EPYC)."]}}